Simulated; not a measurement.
{"material": "amorphous Al₆₀Sr₄₀ oxide", "nominal_atomic_percent": {"Al": 26.09, "O": 56.52, "Sr": 17.39}, "how_its_cells_were_made": "The learned potential PET-MAD-S 1.6 cooled 6 melts of about 100 atoms (starting temperature 3200 to 4000 K) at 71 to 88 K/ps, with its pressure corrected to DFT's, to 45% of their starting temperature, and then to 300 K in a few ps. VASP, in r²SCAN+rVV10 without spin, then relaxed each glass's atoms and volume at 0 K. Springs kept the hot anions from pairing. So fast a quench leaves more disorder than a real glass has, and the composition may really crystallise or unmix.", "cells": 6, "density": {"method": "The volume that VASP's r²SCAN+rVV10 gave after the learned potential's quench.", "known_error": "It was 4% from the measured density (root mean square) in 45 oxide glasses and dense films.", "g_per_cm3": 3.64}, "thermal_conductivity": {"method": "Calculated by the harmonic theory of Allen and Feldman, in r²SCAN+rVV10 without spin, by our plane-wave PAW DFT code. That relaxed each cell's atoms again at its volume, to 0.003 eV/Å, and found its force constants by perturbation theory, at 500 eV and Γ. They were interpolated to 4×4×4 wavevectors, with the long-ranged forces of the Born charges. A mode's diffusivity sums its couplings to the others by the heat flux, and we gave that sum's delta function a Gaussian's standard deviation of 1.1 to 1.2 meV, which is four spacings of the lower half of the modes. The modes have Bose–Einstein statistics, and the structure is frozen at every temperature. Anharmonicity, the long free paths of sound waves, any electrons' heat and a film's interfaces are left out.", "known_error": "It usually reads low, and it failed its check on films. For about 55 bulk oxide glasses at room temperature, it gave a median 0.8 of the measured value, and 0.65 to 1.1 for eight in ten. About a quarter of those were measured as diffusivities, which we multiplied by our own heat capacities. For 19 oxide and nitride films the median was 0.8 too, but that range was 0.5 to 1.6, and it predicted the changes between one laboratory's films no better than assuming none. In–Zn and In–Ga–Zn oxides read 0.45 to 0.75, and no oxide of Hf or Zr could be checked. Other temperatures are nearly unchecked, and the cold values can be much lower still, as Si₃N₄'s was at 100 K.", "numerical_tests": "In tests on three to fourteen oxide cells each, other k-points, a higher cutoff or HSE06 moved the value at 300 K by under 2%. Twice the atoms moved Al₂O₃'s by 2%, and SiO₂'s by −1 ± 8%. VASP's force constants, with our own sum, agreed within 3% in two cells.", "cautions": ["Some of these results are doubtful; see the notes after them."], "at_300_k_w_per_m_k": 0.804, "its_standard_error_over_the_cells": 0.01, "by_cell_at_300_k_w_per_m_k": {"1": 0.804, "2": 0.766, "3": 0.813, "4": 0.82, "5": 0.786, "6": 0.832}, "thermal_diffusivity_at_300_k_mm2_per_s": 0.387, "by_temperature_w_per_m_k": {"100 K": 0.417, "150 K": 0.571, "200 K": 0.677, "250 K": 0.751, "300 K": 0.804, "400 K": 0.871, "500 K": 0.91, "600 K": 0.933}, "notes_on_the_results": {"cautions": ["In cell 5, some interpolated modes away from Γ are imaginary, and are left out."]}}, "minimum_thermal_conductivity": {"method": "Cahill and Pohl's formula, for comparison, with the speeds of sound from Voigt's averages of VASP's r²SCAN+rVV10 elastic constants. For those a learned potential proposed how the ions follow a strain.", "known_error": "For about 75 oxides and nitrides, the value at 300 K was a median 1.0 times the measured one, and 0.7 to 1.6 for eight in ten. Such cells' Young's moduli average about a fifth under the measured ones, so the speeds are probably a tenth low.", "longitudinal_and_transverse_speeds_km_per_s": [5.7, 3.09], "at_300_k_w_per_m_k": 0.98, "at_high_temperature_w_per_m_k": 1.1}, "thermodynamics": {"method": "Our harmonic sums over the same r²SCAN+rVV10 modes of our DFT code, at constant volume.", "known_error": "They weren't checked against measurements. They leave out anharmonicity, expansion, the glass transition and the configurational entropy.", "heat_capacity_j_per_g_k": {"100 K": 0.242, "150 K": 0.355, "200 K": 0.445, "250 K": 0.516, "300 K": 0.571, "400 K": 0.645, "500 K": 0.69, "600 K": 0.719}, "vibrational_entropy_at_300_k_j_per_k_and_mole_of_atoms": 19.1, "zero_point_energy_mev_per_atom": 75.7}, "vibrations": {"method": "Our sums over the same harmonic r²SCAN+rVV10 modes and Allen–Feldman diffusivities of our DFT code, with the cells pooled. A participation ratio is 1 where all atoms share a mode's energy equally.", "known_error": "They weren't checked against measurements. In four cells of various glasses, VASP's wavenumbers agreed within about 5 cm⁻¹ (root mean square). So small a cell describes the lowest band poorly, and overstates a localised mode's participation ratio.", "columns": ["per cent of the modes", "their mean diffusivity in mm²/s", "per cent of the conductivity at 300 K", "their mean participation ratio at Γ", "per cent of the infrared intensity at Γ, by the Born charges of every cell"], "by_wavenumber_per_cm": {"0 to 50": [1.8, 0.829, 5.5, 0.11, 0.3], "50 to 100": [7.7, 0.527, 14.5, 0.2, 1.3], "100 to 150": [9.4, 0.468, 15.3, 0.28, 2.6], "150 to 200": [8.7, 0.439, 13.0, 0.4, 4.2], "200 to 250": [7.7, 0.407, 10.3, 0.46, 3.3], "250 to 300": [7.5, 0.389, 9.1, 0.45, 2.9], "300 to 350": [7.0, 0.39, 8.1, 0.43, 4.3], "350 to 400": [6.8, 0.389, 7.3, 0.43, 6.1], "400 to 450": [5.9, 0.365, 5.6, 0.4, 5.9], "450 to 500": [4.0, 0.262, 2.5, 0.36, 2.9], "500 to 550": [2.9, 0.191, 1.2, 0.29, 2.6], "550 to 600": [3.4, 0.202, 1.4, 0.28, 3.0], "600 to 650": [3.8, 0.182, 1.3, 0.27, 4.3], "650 to 700": [3.7, 0.171, 1.0, 0.22, 9.2], "700 to 750": [4.1, 0.15, 0.9, 0.16, 11.7], "750 to 800": [4.6, 0.162, 0.9, 0.17, 13.4], "800 to 850": [4.6, 0.189, 1.0, 0.19, 12.5], "850 to 900": [3.5, 0.207, 0.7, 0.15, 4.9], "900 to 950": [2.0, 0.164, 0.3, 0.08, 3.3], "950 to 1000": [0.7, 0.069, 0.0, 0.02, 1.2]}}, "dielectric_response": {"method": "Perturbation theory in r²SCAN+rVV10 by our DFT code, on a shifted 2×2×2 mesh, with the ions' part from the harmonic modes at Γ. One soft mode can dominate that part in a cell, so these are medians over every cell.", "known_error": "These weren't themselves checked against measurements. In 356 oxide cells both constants were a median 2% above those of a method in VASP, whose static constant erred by about 25% against measured oxides. That one was 1.6 to 1.8 times too high for five of nine films with much La or Zr, and only 0.4 to 0.6 of the four highest measured constants, those of Nb₂O₅, SrTa₂O₆, LaLuO₃ and a bismuth borate.", "electronic_dielectric_constant": 2.83, "static_dielectric_constant": 10.4, "mean_born_charges_e": {"Al": 2.49, "O": -1.89, "Sr": 2.4}}, "run_times": ["r²SCAN+rVV10 relaxation, perturbation theory with a field and Allen–Feldman sums in our DFT code, 6 runs (99 to 101 atoms): 388 to 502 s each on 16 vCPUs (AMD EPYC)."]}